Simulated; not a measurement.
{"material": "amorphous MgO on InGaAs₂", "family": "amorphous insulators on silicon, germanium and other cubic channels", "design": {"channel": "InGaAs2", "host": "Mg", "guest": null, "share": 0.5, "nitrogen": 0}, "what": "one periodic stack of amorphous MgO and InGaAs₂(001), with two interfaces", "formula": "Ga24In24Mg91As40O103", "method": "A stack is periodic, with two abrupt interfaces on InGaAs₂(001), and has no native oxide, interlayer, hydrogen or fixed charge. Both of the channel's faces end in Ga and In. The insulator has just enough extra anions to take the electrons of the faces' cut bonds. The channel is an unstrained, ordered cell of eight atoms, and not a random alloy. The insulator was melted and quenched between the faces by the learned potential PET-MAD, with every mass set to 25 u, under restraints that keep the channel whole, its back bonds free of anions, the anions apart and the film unpolarised. Then r²SCAN relaxed it for up to about eight steps at one k-point, with the channel's inner planes held, and lined up the two sides by the potentials at their atoms. The insulator's edges are medians over 6 cells of the glass alone, which PET-MAD quenched and r²SCAN relaxed. They are from PBE0 with 1/ε∞ of exact exchange, in one snapshot of PET-MAD's zero-point and 300 K vibrations. The channel's edges are HSE06's at r²SCAN's lattice, with the valence edge raised as spin–orbit coupling raises r²SCAN's. The code is our DFT code, but for the channel's lattice and spin–orbit shift and the glass's ε∞, which are VASP's.", "check_against_measurements": {"summary": "This method failed its check, against internal photoemission from one group on 12 channels and photoemission from seven groups on silicon. Between channels, a change in the insulator's conduction edge over the channel's valence edge was 0.68 eV off (root mean square), where 0.5 was allowed and predicting no change gives 0.70. A change of insulator was 0.69 eV off for electrons, against 0.64, and 0.87 for holes, against 0.92. Without silica, both were about twice as far off as predicting no change. Against internal photoemission, the conduction edges of insulators other than silica lay 0.5 eV too low on silicon, on average, and 0.5 eV too high on germanium. Barriers for holes were 0.7 eV too high on average, and Al₂O₃'s and HfO₂'s on silicon 0.9 to 2.3 eV too high. Nine of the alloy channels weren't compared, SiGe among them. The channel's gap, which the barrier for electrons subtracts, is unchecked, as are the density, the permittivity and the bonds.", "properties": {}}, "caveats": ["The potential feels no long-range field, and it sets where the ions near the interface end up, and so the interface's dipole. Melting eight pairs again in r²SCAN moved their mean barriers by up to 0.7 eV, and the standard errors leave that out.", "A stack has a gap if r²SCAN gives it over 0.3 eV at its one k-point. The others are averaged in, and the mean is unsound if they are the majority.", "By our own rule, a cell is partly crystallised if its cations' strongest Bragg peak is over half a perfect crystal's. Glassy ones have 0.15 to 0.4 of it, and some lie between.", "The hybrid's gaps of these glasses can miss those of real films by about 2 eV either way. Silica's is 9.9 eV against a measured 8.9 (Afanas'ev and Stesmans, 2000)."], "this_stack": {"electron_barrier_ev": 2.342, "hole_barrier_ev": 2.798, "r2scan_gap_at_one_k_point_ev": 1.419}, "mean_of_all_stacks": {"electron_barrier_ev": 2.218, "hole_barrier_ev": 2.922, "percent_with_a_gap": 100.0}, "partly_crystallised": false, "strongest_bragg_peak_of_the_cations": 0.183, "mean_atom_of_the_channel_faces": {"bonds_to_insulator_anions": 2.188, "bonds_to_insulator_cations": 0.875, "bonds_along_the_face": 0.0, "share_with_under_four_bonds": 0.0}, "largest_force_left_ev_angstrom": 0.102, "quench_ps": 13.8, "structure_from_learned_potential": {"lattice_angstrom": [[11.782, 0.0, 0.0], [0.0, 11.782, 0.0], [0.0, 0.0, 34.231]], "sites_fractional": [["Ga", 0.9739, 0.0005, 0.4364], ["In", 0.2658, 0.2636, 0.427], ["Ga", 0.0531, 0.5073, 0.4277], ["In", 0.2453, 0.7636, 0.4277], ["Ga", 0.5358, 0.0323, 0.4284], ["In", 0.73, 0.2699, 0.4389], ["Ga", 0.4364, 0.5023, 0.4409], ["In", 0.756, 0.7546, 0.4236], ["As", 0.1272, 0.3707, 0.3821], ["As", 0.3914, 0.1254, 0.388], ["As", 0.1005, 0.8855, 0.3878], ["As", 0.3822, 0.6364, 0.3881], ["As", 0.5916, 0.3883, 0.3944], ["As", 0.8812, 0.1468, 0.3945], ["As", 0.6186, 0.885, 0.3855], ["As", 0.8992, 0.6178, 0.3854], ["Ga", 0.997, 0.2481, 0.3442], ["In", 0.2488, 0.999, 0.3448], ["Ga", 0.0006, 0.7501, 0.3426], ["In", 0.2572, 0.509, 0.3424], ["Ga", 0.5052, 0.2572, 0.3452], ["In", 0.7597, 0.0119, 0.3459], ["Ga", 0.505, 0.7557, 0.3441], ["In", 0.7433, 0.4968, 0.3473], ["As", 0.1151, 0.125, 0.3012], ["As", 0.385, 0.375, 0.3012], ["As", 0.1151, 0.625, 0.3012], ["As", 0.385, 0.875, 0.3012], ["As", 0.6151, 0.125, 0.3012], ["As", 0.885, 0.375, 0.3012], ["As", 0.6151, 0.625, 0.3012], ["As", 0.885, 0.875, 0.3012], ["Ga", 0.0, 0.0, 0.2581], ["In", 0.25, 0.25, 0.2581], ["Ga", 0.0, 0.5, 0.2581], ["In", 0.25, 0.75, 0.2581], ["Ga", 0.5, 0.0, 0.2581], ["In", 0.75, 0.25, 0.2581], ["Ga", 0.5, 0.5, 0.2581], ["In", 0.75, 0.75, 0.2581], ["As", 0.1151, 0.375, 0.2151], ["As", 0.385, 0.125, 0.2151], ["As", 0.1151, 0.875, 0.2151], ["As", 0.385, 0.625, 0.2151], ["As", 0.6151, 0.375, 0.2151], ["As", 0.885, 0.125, 0.2151], ["As", 0.6151, 0.875, 0.2151], ["As", 0.885, 0.625, 0.2151], ["Ga", 0.0, 0.25, 0.1721], ["In", 0.25, 0.0, 0.1721], ["Ga", 0.0, 0.75, 0.1721], ["In", 0.25, 0.5, 0.1721], ["Ga", 0.5, 0.25, 0.1721], ["In", 0.75, 0.0, 0.1721], ["Ga", 0.5, 0.75, 0.1721], ["In", 0.75, 0.5, 0.1721], ["As", 0.1151, 0.125, 0.1291], ["As", 0.385, 0.375, 0.1291], ["As", 0.1151, 0.625, 0.1291], ["As", 0.385, 0.875, 0.1291], ["As", 0.6151, 0.125, 0.1291], ["As", 0.885, 0.375, 0.1291], ["As", 0.6151, 0.625, 0.1291], ["As", 0.885, 0.875, 0.1291], ["Ga", 0.9944, 0.0023, 0.0858], ["In", 0.2474, 0.255, 0.088], ["Ga", 0.9988, 0.5027, 0.0848], ["In", 0.2615, 0.7381, 0.0856], ["Ga", 0.4992, 0.9999, 0.0873], ["In", 0.7482, 0.2537, 0.0859], ["Ga", 0.502, 0.4997, 0.0849], ["In", 0.751, 0.7505, 0.0842], ["As", 0.1281, 0.3821, 0.0408], ["As", 0.3936, 0.1379, 0.048], ["As", 0.1263, 0.8735, 0.0475], ["As", 0.3924, 0.6215, 0.035], ["As", 0.6313, 0.394, 0.0421], ["As", 0.8743, 0.125, 0.0412], ["As", 0.6136, 0.8837, 0.0412], ["As", 0.8789, 0.6186, 0.04], ["Ga", 0.0098, 0.2467, 0.0048], ["In", 0.24, 0.0285, 0.0109], ["Ga", 0.0062, 0.7532, 0.0071], ["In", 0.2906, 0.4593, 0.9911], ["Ga", 0.5167, 0.262, 0.0053], ["In", 0.7015, 0.0392, 0.9954], ["Ga", 0.525, 0.7504, 0.9949], ["In", 0.7356, 0.5257, 0.9841], ["Mg", 0.5783, 0.0214, 0.6918], ["O", 0.5584, 0.397, 0.8186], ["O", 0.2715, 0.8831, 0.4724], ["O", 0.1694, 0.3656, 0.5561], ["O", 0.7704, 0.4861, 0.8581], ["O", 0.5159, 0.5907, 0.6556], ["Mg", 0.3345, 0.5629, 0.8818], ["Mg", 0.0813, 0.4981, 0.582], ["Mg", 0.6567, 0.1801, 0.915], ["O", 0.9364, 0.8557, 0.9748], ["O", 0.0474, 0.013, 0.4841], ["O", 0.0221, 0.2228, 0.7427], ["O", 0.9664, 0.3289, 0.9618], ["O", 0.5985, 0.3548, 0.7229], ["O", 0.5518, 0.9499, 0.803], ["O", 0.6427, 0.7073, 0.867], ["O", 0.0217, 0.091, 0.9118], ["O", 0.0478, 0.6536, 0.9632], ["Mg", 0.3303, 0.391, 0.5764], ["Mg", 0.6414, 0.0117, 0.498], ["O", 0.2484, 0.2206, 0.9028], ["Mg", 0.2766, 0.2529, 0.6307], ["Mg", 0.3244, 0.697, 0.7913], ["Mg", 0.4972, 0.395, 0.7659], ["Mg", 0.9243, 0.3748, 0.5131], ["O", 0.5253, 0.019, 0.6063], ["O", 0.6695, 0.4027, 0.9473], ["Mg", 0.8502, 0.4571, 0.6276], ["O", 0.6653, 0.6666, 0.7152], ["O", 0.6569, 0.1107, 0.4512], ["O", 0.8209, 0.0845, 0.609], ["O", 0.6132, 0.1744, 0.6687], ["O", 0.7874, 0.0396, 0.9436], ["Mg", 0.9449, 0.451, 0.8386], ["O", 0.0776, 0.8659, 0.8419], ["O", 0.2105, 0.2004, 0.4833], ["Mg", 0.9511, 0.2467, 0.9108], ["Mg", 0.2417, 0.9858, 0.5805], ["O", 0.647, 0.0608, 0.8731], ["Mg", 0.8222, 0.6139, 0.6998], ["Mg", 0.6567, 0.7716, 0.5524], ["Mg", 0.6596, 0.6366, 0.6333], ["Mg", 0.3679, 0.563, 0.6326], ["O", 0.5408, 0.8659, 0.679], ["Mg", 0.3601, 0.1435, 0.7677], ["O", 0.7886, 0.8153, 0.7961], ["O", 0.9512, 0.5152, 0.5458], ["Mg", 0.1939, 0.3688, 0.4987], ["Mg", 0.1346, 0.9513, 0.791], ["O", 0.7443, 0.4813, 0.6714], ["Mg", 0.4289, 0.8787, 0.7716], ["O", 0.0155, 0.421, 0.6307], ["Mg", 0.0463, 0.2558, 0.7978], ["Mg", 0.7787, 0.4077, 0.9061], ["Mg", 0.9032, 0.732, 0.9388], ["O", 0.3224, 0.4036, 0.459], ["O", 0.4106, 0.3364, 0.9705], ["Mg", 0.6001, 0.5523, 0.8458], ["Mg", 0.3151, 0.0613, 0.4832], ["Mg", 0.4386, 0.7266, 0.6831], ["O", 0.6675, 0.6052, 0.5315], ["Mg", 0.8356, 0.9604, 0.7691], ["Mg", 0.2638, 0.9381, 0.6968], ["O", 0.092, 0.1166, 0.9869], ["O", 0.4007, 0.1663, 0.8224], ["O", 0.6518, 0.106, 0.5452], ["O", 0.2361, 0.9646, 0.638], ["O", 0.1133, 0.6439, 0.4494], ["O", 0.2769, 0.8624, 0.799], ["Mg", 0.0734, 0.1399, 0.5191], ["O", 0.9378, 0.6418, 0.8339], ["Mg", 0.3064, 0.4827, 0.7238], ["O", 0.1443, 0.3976, 0.7079], ["Mg", 0.1662, 0.1179, 0.9354], ["O", 0.8474, 0.8024, 0.8924], ["O", 0.7695, 0.1162, 0.7826], ["O", 0.814, 0.8773, 0.5621], ["Mg", 0.9352, 0.9823, 0.5819], ["O", 0.8804, 0.8777, 0.45], ["O", 0.2563, 0.7835, 0.9085], ["O", 0.4774, 0.7577, 0.5377], ["O", 0.8097, 0.6151, 0.6086], ["Mg", 0.5614, 0.6903, 0.9165], ["Mg", 0.0048, 0.6007, 0.502], ["O", 0.4012, 0.2377, 0.5887], ["Mg", 0.6263, 0.805, 0.8199], ["Mg", 0.2698, 0.1257, 0.8542], ["O", 0.081, 0.4191, 0.8033], ["Mg", 0.5749, 0.6376, 0.7617], ["O", 0.1181, 0.2117, 0.6451], ["O", 0.3637, 0.7552, 0.6267], ["O", 0.8693, 0.3215, 0.8033], ["Mg", 0.1934, 0.6737, 0.9407], ["O", 0.4869, 0.7307, 0.7957], ["O", 0.4921, 0.5467, 0.8958], ["Mg", 0.4452, 0.3117, 0.8485], ["Mg", 0.7789, 0.1433, 0.8407], ["O", 0.8705, 0.0034, 0.8479], ["Mg", 0.3936, 0.1907, 0.9334], ["Mg", 0.0919, 0.046, 0.6377], ["Mg", 0.7699, 0.9578, 0.8933], ["O", 0.3667, 0.2002, 0.6725], ["O", 0.3882, 0.5451, 0.5733], ["O", 0.5808, 0.1563, 0.9712], ["Mg", 0.4849, 0.1638, 0.6326], ["Mg", 0.2152, 0.7046, 0.7188], ["Mg", 0.7053, 0.3155, 0.6815], ["Mg", 0.0128, 0.2978, 0.6834], ["Mg", 0.2373, 0.2408, 0.7101], ["O", 0.7847, 0.3869, 0.4808], ["O", 0.9498, 0.2339, 0.542], ["O", 0.2694, 0.595, 0.681], ["O", 0.7977, 0.2481, 0.8894], ["Mg", 0.4976, 0.0405, 0.8477], ["O", 0.4595, 0.5375, 0.7397], ["O", 0.1571, 0.6428, 0.5973], ["O", 0.6432, 0.6374, 0.443], ["Mg", 0.7864, 0.2145, 0.5682], ["O", 0.4758, 0.9949, 0.4772], ["Mg", 0.5903, 0.5138, 0.6989], ["Mg", 0.0754, 0.7601, 0.5686], ["O", 0.7238, 0.9783, 0.7195], ["O", 0.3074, 0.0441, 0.9544], ["Mg", 0.0262, 0.0249, 0.8603], ["O", 0.0094, 0.8522, 0.6098], ["Mg", 0.0538, 0.2604, 0.5904], ["Mg", 0.8017, 0.6453, 0.874], ["Mg", 0.0538, 0.0706, 0.7268], ["Mg", 0.2574, 0.8531, 0.8564], ["Mg", 0.8373, 0.6531, 0.7842], ["Mg", 0.3827, 0.8794, 0.5175], ["O", 0.023, 0.3978, 0.8894], ["O", 0.9979, 0.9402, 0.756], ["O", 0.6928, 0.5717, 0.793], ["O", 0.0206, 0.7697, 0.5142], ["Mg", 0.6957, 0.8221, 0.698], ["O", 0.3494, 0.8072, 0.7249], ["O", 0.3589, 0.3082, 0.7458], ["Mg", 0.6276, 0.0512, 0.767], ["O", 0.2173, 0.5858, 0.7624], ["O", 0.4919, 0.0864, 0.7373], ["Mg", 0.49, 0.2348, 0.7083], ["Mg", 0.9992, 0.4877, 0.9409], ["Mg", 0.3597, 0.906, 0.9261], ["O", 0.6314, 0.6605, 0.9695], ["Mg", 0.4793, 0.1119, 0.5588], ["Mg", 0.7368, 0.5502, 0.4785], ["Mg", 0.2236, 0.4896, 0.8125], ["Mg", 0.8281, 0.0955, 0.6681], ["O", 0.2428, 0.6417, 0.8403], ["Mg", 0.1898, 0.7915, 0.6365], ["O", 0.6756, 0.8447, 0.4986], ["Mg", 0.6899, 0.9942, 0.5882], ["Mg", 0.8473, 0.8205, 0.507], ["O", 0.1351, 0.8178, 0.6906], ["Mg", 0.3213, 0.7031, 0.5729], ["Mg", 0.1366, 0.8831, 0.5051], ["O", 0.4744, 0.807, 0.9481], ["O", 0.8452, 0.7739, 0.676], ["O", 0.9311, 0.5862, 0.7414], ["Mg", 0.1577, 0.4844, 0.6582], ["O", 0.0489, 0.4409, 0.4776], ["O", 0.8495, 0.5661, 0.9312], ["O", 0.235, 0.5111, 0.9322], ["O", 0.7775, 0.373, 0.5846], ["Mg", 0.0629, 0.4911, 0.7508], ["Mg", 0.8537, 0.2333, 0.7524], ["O", 0.2262, 0.8357, 0.553], ["O", 0.5071, 0.2616, 0.8992], ["O", 0.3446, 0.0327, 0.5386], ["O", 0.4568, 0.5874, 0.4834], ["Mg", 0.9844, 0.7486, 0.4486], ["O", 0.3519, 0.9855, 0.8744], ["O", 0.85, 0.2477, 0.6923], ["O", 0.0886, 0.0722, 0.5753], ["Mg", 0.0895, 0.6999, 0.836], ["Mg", 0.1916, 0.3731, 0.8928], ["Mg", 0.5179, 0.4075, 0.9272], ["Mg", 0.9776, 0.8627, 0.6952], ["Mg", 0.7876, 0.527, 0.5611], ["Mg", 0.7265, 0.4116, 0.8084], ["O", 0.8643, 0.66, 0.4766], ["Mg", 0.8478, 0.7778, 0.6163], ["O", 0.2808, 0.4164, 0.6298], ["O", 0.3075, 0.416, 0.8538], ["O", 0.1242, 0.1113, 0.8235], ["Mg", 0.5635, 0.7214, 0.4831], ["O", 0.6502, 0.7937, 0.6089], ["Mg", 0.9488, 0.0138, 0.9586], ["O", 0.9778, 0.0247, 0.6782], ["Mg", 0.5001, 0.8612, 0.623], ["Mg", 0.5017, 0.5818, 0.537], ["O", 0.225, 0.0732, 0.7339], ["Mg", 0.9008, 0.8389, 0.8393]]}, "structure_after_r2scan": {"lattice_angstrom": [[11.782, 0.0, 0.0], [0.0, 11.782, 0.0], [0.0, 0.0, 34.231]], "sites_fractional": [["Ga", 0.9726, 0.9884, 0.4357], ["In", 0.2571, 0.2494, 0.4263], ["Ga", 0.0437, 0.4966, 0.4261], ["In", 0.2377, 0.7499, 0.4276], ["Ga", 0.5299, 0.021, 0.4277], ["In", 0.726, 0.2552, 0.4379], ["Ga", 0.4313, 0.4879, 0.44], ["In", 0.7456, 0.748, 0.4282], ["As", 0.1237, 0.3626, 0.3812], ["As", 0.3897, 0.1199, 0.3869], ["As", 0.0983, 0.8777, 0.3869], ["As", 0.3814, 0.6297, 0.3885], ["As", 0.5883, 0.3786, 0.3942], ["As", 0.8809, 0.1385, 0.3942], ["As", 0.616, 0.876, 0.3853], ["As", 0.8921, 0.6143, 0.3852], ["Ga", 0.993, 0.2438, 0.3438], ["In", 0.246, 0.9953, 0.3451], ["Ga", 0.9957, 0.7449, 0.3426], ["In", 0.2539, 0.5049, 0.3431], ["Ga", 0.5022, 0.253, 0.3449], ["In", 0.7562, 0.0066, 0.3464], ["Ga", 0.501, 0.7511, 0.344], ["In", 0.7381, 0.4922, 0.3482], ["As", 0.1151, 0.125, 0.3012], ["As", 0.385, 0.375, 0.3012], ["As", 0.1151, 0.625, 0.3012], ["As", 0.385, 0.875, 0.3012], ["As", 0.6151, 0.125, 0.3012], ["As", 0.885, 0.375, 0.3012], ["As", 0.6151, 0.625, 0.3012], ["As", 0.885, 0.875, 0.3012], ["Ga", 0.0, 0.0, 0.2581], ["In", 0.25, 0.25, 0.2581], ["Ga", 0.0, 0.5, 0.2581], ["In", 0.25, 0.75, 0.2581], ["Ga", 0.5, 0.0, 0.2581], ["In", 0.75, 0.25, 0.2581], ["Ga", 0.5, 0.5, 0.2581], ["In", 0.75, 0.75, 0.2581], ["As", 0.1151, 0.375, 0.2151], ["As", 0.385, 0.125, 0.2151], ["As", 0.1151, 0.875, 0.2151], ["As", 0.385, 0.625, 0.2151], ["As", 0.6151, 0.375, 0.2151], ["As", 0.885, 0.125, 0.2151], ["As", 0.6151, 0.875, 0.2151], ["As", 0.885, 0.625, 0.2151], ["Ga", 0.0, 0.25, 0.1721], ["In", 0.25, 0.0, 0.1721], ["Ga", 0.0, 0.75, 0.1721], ["In", 0.25, 0.5, 0.1721], ["Ga", 0.5, 0.25, 0.1721], ["In", 0.75, 0.0, 0.1721], ["Ga", 0.5, 0.75, 0.1721], ["In", 0.75, 0.5, 0.1721], ["As", 0.1151, 0.125, 0.1291], ["As", 0.385, 0.375, 0.1291], ["As", 0.1151, 0.625, 0.1291], ["As", 0.385, 0.875, 0.1291], ["As", 0.6151, 0.125, 0.1291], ["As", 0.885, 0.375, 0.1291], ["As", 0.6151, 0.625, 0.1291], ["As", 0.885, 0.875, 0.1291], ["Ga", 0.997, 0.9985, 0.0858], ["In", 0.2506, 0.2511, 0.0878], ["Ga", 0.0008, 0.4992, 0.0849], ["In", 0.2648, 0.7339, 0.0852], ["Ga", 0.5015, 0.9964, 0.0873], ["In", 0.7505, 0.2509, 0.0859], ["Ga", 0.5032, 0.4972, 0.0842], ["In", 0.7538, 0.7464, 0.0843], ["As", 0.1241, 0.3727, 0.0409], ["As", 0.3945, 0.1308, 0.0474], ["As", 0.1258, 0.8665, 0.0475], ["As", 0.3907, 0.6128, 0.0337], ["As", 0.6307, 0.3871, 0.0419], ["As", 0.8729, 0.1155, 0.0419], ["As", 0.6133, 0.8751, 0.0419], ["As", 0.8776, 0.6095, 0.0404], ["Ga", 0.0094, 0.2327, 0.0049], ["In", 0.2415, 0.0184, 0.0107], ["Ga", 0.0072, 0.7424, 0.008], ["In", 0.2862, 0.4429, 0.9914], ["Ga", 0.5184, 0.2527, 0.0047], ["In", 0.7018, 0.0275, 0.9958], ["Ga", 0.5296, 0.7396, 0.9949], ["In", 0.7363, 0.5115, 0.9833], ["Mg", 0.5701, 0.9999, 0.6913], ["O", 0.5541, 0.378, 0.8193], ["O", 0.2646, 0.8682, 0.4722], ["O", 0.1628, 0.3543, 0.5543], ["O", 0.7675, 0.4676, 0.8589], ["O", 0.5107, 0.5684, 0.6556], ["Mg", 0.3313, 0.5669, 0.8811], ["Mg", 0.074, 0.487, 0.5796], ["Mg", 0.6533, 0.1648, 0.9151], ["O", 0.9356, 0.8415, 0.9753], ["O", 0.0437, 0.002, 0.4834], ["O", 0.0179, 0.198, 0.7436], ["O", 0.9675, 0.3101, 0.9611], ["O", 0.5919, 0.3335, 0.7236], ["O", 0.5529, 0.9332, 0.8035], ["O", 0.6417, 0.6891, 0.867], ["O", 0.0216, 0.0716, 0.9116], ["O", 0.0489, 0.6429, 0.9648], ["Mg", 0.3236, 0.3716, 0.5755], ["Mg", 0.6378, 0.9923, 0.4964], ["O", 0.2488, 0.204, 0.9024], ["Mg", 0.2703, 0.2287, 0.63], ["Mg", 0.324, 0.6842, 0.784], ["Mg", 0.4916, 0.3755, 0.7666], ["Mg", 0.921, 0.3572, 0.5114], ["O", 0.5177, 0.9997, 0.607], ["O", 0.6668, 0.3881, 0.9471], ["Mg", 0.8437, 0.4369, 0.6289], ["O", 0.6593, 0.6467, 0.7152], ["O", 0.6522, 0.0971, 0.4505], ["O", 0.8146, 0.0585, 0.6099], ["O", 0.6069, 0.1536, 0.6695], ["O", 0.7875, 0.0223, 0.9444], ["Mg", 0.9438, 0.4326, 0.8382], ["O", 0.0768, 0.8445, 0.8411], ["O", 0.2069, 0.1862, 0.4826], ["Mg", 0.9508, 0.2279, 0.9099], ["Mg", 0.2369, 0.9673, 0.5801], ["O", 0.6427, 0.0406, 0.8751], ["Mg", 0.8158, 0.5935, 0.7003], ["Mg", 0.653, 0.7524, 0.5504], ["Mg", 0.6495, 0.6213, 0.6319], ["Mg", 0.3623, 0.5392, 0.6326], ["O", 0.5343, 0.8436, 0.6791], ["Mg", 0.3549, 0.1224, 0.7692], ["O", 0.7865, 0.7951, 0.7968], ["O", 0.9425, 0.499, 0.5438], ["Mg", 0.1883, 0.356, 0.4971], ["Mg", 0.1347, 0.9347, 0.7911], ["O", 0.7421, 0.4572, 0.6736], ["Mg", 0.4298, 0.8656, 0.771], ["O", 0.0107, 0.4062, 0.6271], ["Mg", 0.0464, 0.2374, 0.798], ["Mg", 0.7793, 0.389, 0.9067], ["Mg", 0.9035, 0.7134, 0.9402], ["O", 0.3176, 0.3888, 0.4573], ["O", 0.4085, 0.3231, 0.9708], ["Mg", 0.5966, 0.534, 0.8465], ["Mg", 0.3113, 0.0463, 0.4827], ["Mg", 0.4338, 0.7039, 0.6835], ["O", 0.6622, 0.5836, 0.5316], ["Mg", 0.835, 0.9399, 0.7715], ["Mg", 0.2567, 0.9149, 0.6969], ["O", 0.0926, 0.1036, 0.9872], ["O", 0.397, 0.1478, 0.8237], ["O", 0.6473, 0.0807, 0.5451], ["O", 0.2283, 0.9464, 0.6377], ["O", 0.1067, 0.6309, 0.4483], ["O", 0.2781, 0.8515, 0.7975], ["Mg", 0.0691, 0.1237, 0.521], ["O", 0.9354, 0.6235, 0.8334], ["Mg", 0.3008, 0.4603, 0.7235], ["O", 0.137, 0.3719, 0.7078], ["Mg", 0.1648, 0.1033, 0.9353], ["O", 0.8451, 0.7816, 0.894], ["O", 0.767, 0.0957, 0.7839], ["O", 0.8064, 0.8552, 0.5606], ["Mg", 0.9281, 0.958, 0.5818], ["O", 0.8781, 0.8677, 0.4499], ["O", 0.2798, 0.7387, 0.9066], ["O", 0.4758, 0.7422, 0.536], ["O", 0.8002, 0.5929, 0.609], ["Mg", 0.5607, 0.6768, 0.9168], ["Mg", 0.9985, 0.5862, 0.5004], ["O", 0.396, 0.2171, 0.5881], ["Mg", 0.6248, 0.7864, 0.8198], ["Mg", 0.2668, 0.102, 0.8549], ["O", 0.0822, 0.4007, 0.8034], ["Mg", 0.571, 0.6176, 0.762], ["O", 0.1084, 0.1941, 0.6435], ["O", 0.3562, 0.7348, 0.6271], ["O", 0.8682, 0.3084, 0.802], ["Mg", 0.195, 0.6528, 0.9425], ["O", 0.4856, 0.716, 0.7947], ["O", 0.4877, 0.5344, 0.8968], ["Mg", 0.4385, 0.2962, 0.8495], ["Mg", 0.773, 0.1184, 0.8423], ["O", 0.8675, 0.9806, 0.8489], ["Mg", 0.3922, 0.1759, 0.934], ["Mg", 0.0839, 0.0289, 0.6364], ["Mg", 0.7667, 0.937, 0.8949], ["O", 0.3614, 0.1799, 0.6724], ["O", 0.383, 0.5266, 0.5731], ["O", 0.5824, 0.1445, 0.9718], ["Mg", 0.4811, 0.1464, 0.6324], ["Mg", 0.2056, 0.6787, 0.7159], ["Mg", 0.7011, 0.2927, 0.683], ["Mg", 0.0074, 0.2662, 0.6871], ["Mg", 0.2354, 0.2174, 0.7105], ["O", 0.7805, 0.3714, 0.4798], ["O", 0.9455, 0.2192, 0.5429], ["O", 0.2617, 0.5676, 0.6798], ["O", 0.796, 0.2286, 0.8896], ["Mg", 0.4954, 0.0206, 0.8481], ["O", 0.4525, 0.5184, 0.7406], ["O", 0.1529, 0.6268, 0.5945], ["O", 0.6368, 0.6194, 0.4423], ["Mg", 0.7824, 0.1911, 0.5695], ["O", 0.4712, 0.9788, 0.4759], ["Mg", 0.5864, 0.4925, 0.6991], ["Mg", 0.0713, 0.7443, 0.5669], ["O", 0.7199, 0.9604, 0.7184], ["O", 0.3044, 0.0245, 0.9535], ["Mg", 0.0241, 0.0034, 0.86], ["O", 0.0016, 0.8271, 0.6092], ["Mg", 0.0412, 0.2627, 0.5921], ["Mg", 0.8001, 0.6254, 0.8749], ["Mg", 0.05, 0.0465, 0.7273], ["Mg", 0.2611, 0.8194, 0.8541], ["Mg", 0.8323, 0.6334, 0.7845], ["Mg", 0.3735, 0.8603, 0.5177], ["O", 0.0215, 0.3779, 0.8886], ["O", 0.9956, 0.9172, 0.7566], ["O", 0.6887, 0.5518, 0.7931], ["O", 0.0167, 0.7559, 0.513], ["Mg", 0.6906, 0.8023, 0.6982], ["O", 0.3421, 0.7775, 0.7262], ["O", 0.3541, 0.286, 0.7464], ["Mg", 0.626, 0.0325, 0.7664], ["O", 0.2081, 0.5667, 0.7607], ["O", 0.4852, 0.0622, 0.738], ["Mg", 0.4839, 0.213, 0.709], ["Mg", 0.006, 0.4679, 0.9406], ["Mg", 0.3608, 0.8847, 0.9253], ["O", 0.634, 0.648, 0.9696], ["Mg", 0.4749, 0.0908, 0.5587], ["Mg", 0.7318, 0.5348, 0.4785], ["Mg", 0.2235, 0.4767, 0.8122], ["Mg", 0.8193, 0.0691, 0.6701], ["O", 0.2422, 0.6346, 0.8356], ["Mg", 0.1798, 0.774, 0.6353], ["O", 0.6737, 0.8227, 0.4938], ["Mg", 0.6822, 0.9691, 0.589], ["Mg", 0.846, 0.8038, 0.5064], ["O", 0.1284, 0.7963, 0.6897], ["Mg", 0.3116, 0.6821, 0.5736], ["Mg", 0.1305, 0.8725, 0.5052], ["O", 0.4829, 0.7999, 0.9485], ["O", 0.839, 0.753, 0.6759], ["O", 0.9275, 0.569, 0.7416], ["Mg", 0.1512, 0.4546, 0.6575], ["O", 0.0427, 0.4266, 0.4755], ["O", 0.8532, 0.5463, 0.9324], ["O", 0.2191, 0.488, 0.9342], ["O", 0.7732, 0.3494, 0.5865], ["Mg", 0.0581, 0.4704, 0.7507], ["Mg", 0.8503, 0.2126, 0.7538], ["O", 0.2236, 0.8175, 0.5523], ["O", 0.5045, 0.2468, 0.8998], ["O", 0.3395, 0.0149, 0.538], ["O", 0.447, 0.5718, 0.4831], ["Mg", 0.979, 0.7367, 0.4471], ["O", 0.3475, 0.9593, 0.8738], ["O", 0.8443, 0.2228, 0.6938], ["O", 0.0814, 0.0397, 0.5732], ["Mg", 0.0864, 0.682, 0.8275], ["Mg", 0.1922, 0.3584, 0.8925], ["Mg", 0.515, 0.3944, 0.927], ["Mg", 0.9715, 0.8417, 0.6954], ["Mg", 0.7805, 0.5025, 0.5616], ["Mg", 0.7232, 0.3932, 0.8092], ["O", 0.8585, 0.6474, 0.4755], ["Mg", 0.8446, 0.7537, 0.6164], ["O", 0.2761, 0.3918, 0.629], ["O", 0.3066, 0.4096, 0.8548], ["O", 0.1219, 0.092, 0.8236], ["Mg", 0.5509, 0.7057, 0.4807], ["O", 0.642, 0.7776, 0.6074], ["Mg", 0.9483, 0.9981, 0.9587], ["O", 0.974, 0.0043, 0.6784], ["Mg", 0.4911, 0.8414, 0.6231], ["Mg", 0.4953, 0.567, 0.5366], ["O", 0.2204, 0.0512, 0.734], ["Mg", 0.8988, 0.8155, 0.8408]]}, "definitions": "The barrier for holes is the channel's valence edge less the insulator's, and that for electrons is the insulator's conduction edge less the channel's. By our own rule, the glass's valence edge passes over one filled level for every 20 anions, which in oxides usually puts it 0.2 to 0.7 eV under the highest, and with nitrogen can put it further. Its conduction edge passes over up to as many empty levels that are spread over fewer than ten atoms.", "run_times": ["r²SCAN and HSE06 on the channel's crystal in our DFT code (8 atoms): 279 s on 16 vCPUs (AMD EPYC).", "melt, quench and vibrations of the glass with PET-MAD, 6 runs (132 atoms): 2,167 to 2,276 s each on 4 vCPUs (AMD EPYC).", "r²SCAN relaxation of the glass in our DFT code, 6 runs (132 atoms): 111 to 925 s each on 16 vCPUs (AMD EPYC, Intel Xeon).", "levels of the glass in our DFT code, once with HSE06 and twice with dielectric-dependent PBE0, 6 runs (132 atoms): 323 to 548 s each on 16 vCPUs (AMD EPYC).", "melt and quench of the insulator on the channel with PET-MAD, 10 runs (282 atoms): 1,409 to 3,086 s each on 16 vCPUs (AMD EPYC).", "r²SCAN relaxation of the stack in our DFT code, 10 runs (282 atoms): 256 to 547 s each on 16 vCPUs (AMD EPYC, Intel Xeon)."]}